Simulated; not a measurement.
{"material": "amorphous In₇₁Ge₂₉ oxide", "nominal_atomic_percent": {"Ge": 10.96, "In": 26.84, "O": 62.19}, "how_its_cells_were_made": "The learned potential PET-MAD-S 1.6 cooled 6 melts of about 100 atoms (starting temperature 3400 to 3800 K) at 76 to 83 K/ps, with its pressure corrected to DFT's, to 45% of their starting temperature, and then to 300 K in a few ps. VASP, in r²SCAN+rVV10 without spin, then relaxed each glass's atoms and volume at 0 K. Springs kept the hot anions from pairing. So fast a quench leaves more disorder than a real glass has, and the composition may really crystallise or unmix.", "cell": "Number 1 of 6. One cell's values scatter about the glass's.", "atoms_in_the_cell": {"Ge": 11, "In": 26, "O": 61}, "structure": {"method": "A learned potential's quench, last relaxed in r²SCAN+rVV10 by our DFT code.", "cubic_cell_side_angstrom": 10.841, "positions_angstrom": {"Ge": [[8.44, 7.66, 10.18], [9.14, 5.15, 4.3], [8.59, 10.33, 10.58], [10.81, 4.35, 10.33], [4.3, 4.44, 6.73], [1.54, 8.99, 2.55], [5.55, 2.42, 2.06], [6.88, 9.9, 5.18], [7.45, 7.45, 3.72], [1.93, 8.33, 7.56], [8.04, 3.25, 8.29]], "In": [[3.89, 10.71, 3.56], [0.28, 1.23, 8.85], [3.13, 3.04, 4.18], [1.78, 6.15, 4.68], [1.05, 10.75, 5.39], [10.5, 6.49, 1.81], [4.33, 7.47, 1.87], [10.14, 5.88, 7.39], [1.02, 0.96, 1.09], [2.36, 3.7, 8.75], [9.29, 10.63, 3.16], [3.51, 0.96, 7.06], [6.92, 6.62, 7.19], [4.42, 7.97, 5.6], [0.27, 3.11, 3.28], [2.93, 9.61, 10.62], [6.87, 2.5, 4.81], [2.82, 4.26, 1.17], [6.0, 9.59, 8.52], [5.47, 5.29, 3.88], [9.49, 9.2, 6.96], [5.17, 2.1, 9.58], [4.37, 6.87, 9.47], [6.13, 10.1, 1.05], [8.54, 2.37, 0.82], [9.43, 1.8, 6.14]], "O": [[7.63, 9.28, 3.59], [5.09, 10.1, 5.37], [4.55, 2.85, 7.57], [7.84, 0.63, 4.76], [10.13, 9.75, 4.9], [8.14, 4.95, 7.86], [2.38, 8.11, 1.23], [0.89, 7.4, 3.19], [9.64, 0.86, 10.36], [0.23, 1.76, 4.85], [2.58, 7.29, 6.28], [7.39, 2.3, 6.91], [6.99, 7.22, 9.32], [5.06, 9.3, 2.57], [2.63, 8.08, 9.12], [2.96, 1.14, 5.05], [7.99, 0.3, 1.42], [9.73, 6.67, 10.72], [6.54, 7.95, 5.23], [4.89, 8.82, 10.59], [2.75, 4.38, 5.87], [8.8, 3.39, 4.78], [5.32, 1.42, 3.49], [3.6, 3.21, 10.36], [9.84, 4.66, 2.73], [1.9, 4.59, 3.34], [9.16, 4.04, 10.65], [7.15, 3.05, 2.3], [7.43, 9.87, 6.89], [2.28, 9.41, 4.14], [6.97, 10.7, 9.93], [0.86, 2.8, 10.31], [5.26, 1.31, 0.76], [5.12, 7.94, 7.68], [5.1, 3.57, 5.06], [2.63, 10.56, 1.81], [3.88, 6.73, 3.89], [9.73, 2.76, 8.05], [7.12, 2.78, 9.72], [7.46, 5.63, 4.65], [10.42, 0.21, 7.17], [3.75, 5.24, 8.28], [0.26, 7.89, 7.54], [5.29, 5.8, 6.16], [4.09, 5.95, 0.49], [10.58, 5.41, 5.38], [0.57, 5.0, 8.77], [1.48, 0.06, 10.12], [2.08, 2.4, 2.25], [1.84, 2.02, 7.7], [10.11, 1.67, 2.14], [0.96, 5.17, 0.71], [8.76, 7.28, 6.75], [6.31, 6.74, 2.55], [9.11, 6.96, 3.43], [8.03, 8.77, 0.69], [9.14, 9.11, 9.29], [0.07, 9.84, 1.99], [2.27, 9.96, 6.98], [4.54, 0.27, 8.69], [4.52, 3.83, 2.45]]}}, "density": {"method": "The volume that VASP's r²SCAN+rVV10 gave after the learned potential's quench.", "known_error": "It was 4% from the measured density (root mean square) in 45 oxide glasses and dense films.", "g_per_cm3": 6.2}, "thermal_conductivity": {"method": "Calculated by the harmonic theory of Allen and Feldman, in r²SCAN+rVV10 without spin, by our plane-wave PAW DFT code. That relaxed the cell's atoms again at its volume, to 0.003 eV/Å, and found its force constants by perturbation theory, at 500 eV and Γ. They were interpolated to 4×4×4 wavevectors, with the long-ranged forces of the Born charges. A mode's diffusivity sums its couplings to the others by the heat flux, and we gave that sum's delta function a Gaussian's standard deviation of 1.1 meV, which is four spacings of the lower half of the modes. The modes have Bose–Einstein statistics, and the structure is frozen at every temperature. Anharmonicity, the long free paths of sound waves, any electrons' heat and a film's interfaces are left out.", "known_error": "It usually reads low, and it failed its check on films. For about 55 bulk oxide glasses at room temperature, it gave a median 0.8 of the measured value, and 0.65 to 1.1 for eight in ten. About a quarter of those were measured as diffusivities, which we multiplied by our own heat capacities. For 19 oxide and nitride films the median was 0.8 too, but that range was 0.5 to 1.6, and it predicted the changes between one laboratory's films no better than assuming none. In–Zn and In–Ga–Zn oxides read 0.45 to 0.75, and no oxide of Hf or Zr could be checked. Other temperatures are nearly unchecked, and the cold values can be much lower still, as Si₃N₄'s was at 100 K.", "cautions": ["Some of these results are doubtful; see the notes after them."], "at_300_k_w_per_m_k": 0.68, "along_x_y_and_z_at_300_k_w_per_m_k": [0.711, 0.711, 0.62], "by_temperature_w_per_m_k": {"100 K": 0.389, "150 K": 0.507, "200 K": 0.587, "250 K": 0.642, "300 K": 0.68, "400 K": 0.727, "500 K": 0.752, "600 K": 0.768}, "notes_on_the_results": {"cautions": ["In this cell, some interpolated modes away from Γ are imaginary, and are left out."]}}, "dielectric_response": {"method": "Perturbation theory in r²SCAN+rVV10 by our DFT code, on a shifted 2×2×2 mesh, with the ions' part from the harmonic modes at Γ. One soft mode can dominate that part in a cell.", "known_error": "These weren't themselves checked against measurements. In 356 oxide cells both constants were a median 2% above those of a method in VASP, whose static constant erred by about 25% against measured oxides. That one was 1.6 to 1.8 times too high for five of nine films with much La or Zr, and only 0.4 to 0.6 of the four highest measured constants, those of Nb₂O₅, SrTa₂O₆, LaLuO₃ and a bismuth borate.", "electronic_dielectric_constant": 4.04, "static_dielectric_constant": 15.7, "mean_born_charges_e": {"Ge": 3.45, "In": 3.31, "O": -2.03}}, "run_times": ["r²SCAN+rVV10 relaxation, perturbation theory with a field and Allen–Feldman sums in our DFT code (98 atoms): 713 s on 16 vCPUs (AMD EPYC)."]}